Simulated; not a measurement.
{"formula": "CaSc2S3", "space_group": "P-3m1", "property": "electric field gradients and quadrupole couplings", "method": {"name": "r²SCAN", "program": "dft", "known_error": "In our tests on 74 crystals, 83 quadrupole couplings of various elements lay typically 10% from the measured ones, and within 25% four times in five, though small ones can be far off."}, "notes": ["The gradients are for atoms at rest. Vzz is the tensor's principal value of largest size. A coupling is the size of eQVzz/h, for the isotope's tabulated quadrupole moment Q (Stone, IAEA, INDC(NDS)-0833, 2021). A site's number counts its element's sites in the structure's order."], "caution": "Some of these results are doubtful; see the notes after them.", "values": {"sites": {"Ca": {"Vzz_1e21_V_per_m2": -0.62, "asymmetry": 0.0, "isotope": "43Ca", "quadrupole_coupling_size_MHz": 0.61, "highest_NQR_line_MHz": 0.131}, "Sc": {"Vzz_1e21_V_per_m2": 0.14, "asymmetry": 0.0, "Vzz_axis": "along c", "isotope": "45Sc", "quadrupole_coupling_size_MHz": 0.758, "highest_NQR_line_MHz": 0.162}, "S1": {"Vzz_1e21_V_per_m2": -1.06, "asymmetry": 0.0, "isotope": "33S", "quadrupole_coupling_size_MHz": 1.78, "highest_NQR_line_MHz": 0.892}, "S2": {"Vzz_1e21_V_per_m2": 0.35, "asymmetry": 0.0, "isotope": "33S", "quadrupole_coupling_size_MHz": 0.584, "highest_NQR_line_MHz": 0.292}}}, "structure": {"cell": {"a": 3.786, "c": 9.287}, "sites": [["Ca", "1a", 0, 0, 0], ["Sc", "2d", "1/3", "2/3", 0.3515], ["S", "1b", 0, 0, 0.5], ["S", "2d", "1/3", "2/3", 0.8157]], "relaxed_in": "r²SCAN", "starting_structure": "a calculated one from the Open Quantum Materials Database"}, "ground_state": {"method": "r²SCAN", "program": "dft", "energy_above_hull_meV_per_atom": 26, "magnetic_order": "none"}, "notes_on_the_results": {"notes": ["At Ca, S1 and S2, a coarser mesh of k-points may change the gradient by up to a quarter, or by 0.04 × 10²¹ V/m² where it is small."]}, "run_times": {"this_property": ["r²SCAN single point with electric field gradients (6 atoms, 3,888 k-points): 10 s on 16 vCPUs (AMD EPYC).", "r²SCAN single point with electric field gradients (6 atoms, 2,023 k-points): 14 s on 4 vCPUs (AMD EPYC).", "Together these used 3.6 vCPU-minutes."]}}